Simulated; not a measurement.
{"formula": "Cu2Br3F", "space_group": "C2/m", "property": "magnetic ground state among collinear orders", "method": {"name": "r²SCAN+U+rVV10 (U = 3 eV on Cu)", "program": "dft", "known_error": "It can choose the wrong order, or give one to a crystal that really has none, and on three antiferromagnets of divalent Cu in our tests, r²SCAN with a U made the strongest coupling 1.3 to 1.9 times the measured one. Its competing phases and elements may have used any of our builds. Put on one zero, their energies agreed within 0.13 meV per atom in nine of ten, but about one magnetic run in fifty ended in another state."}, "notes": ["The moments are spins alone, and a site's is that within a sphere whose radius is about 0.4 of its atom's shortest bond.", "A label such as Cu1 counts that element's sites, in the structure's order.", "In our tests on five chlorides and bromides, the gap in r²SCAN with a U was up to 1.5 eV too narrow. We have tested no fluoride, whose gap may be several eV too narrow."], "caution": "Some of these results are doubtful; see the notes after them.", "values": {"magnetic_order": "antiferromagnetic", "kind_of_order_is_decided_in_this_method": true, "net_moment_μB_per_formula_unit": 0.0, "site_moments_μB": {"Cu1": [0.49, -0.49], "Cu2": [0.61, -0.61], "Br1": [0.2, -0.2], "Br2": [0.18, -0.18], "Br3": [0.16, -0.16], "F": [0.08, -0.08]}, "list_of_orders": [{"order": "the ground state's order (spins opposed in none of the Cu1–Cu1 pairs at 3.38 Å, none of the Cu1–Cu2 pairs at 3.44 Å, none of the Cu2–Cu2 pairs at 3.59 Å, none of the Cu1–Cu1 pairs at 4.09 Å and all of the Cu1–Cu2 pairs at 6.29 Å)", "energy_meV_per_magnetic_atom": -7.4}, {"order": "spins opposed in none of the Cu1–Cu1 pairs at 3.38 Å, none of the Cu1–Cu2 pairs at 3.44 Å, all of the Cu2–Cu2 pairs at 3.59 Å, none of the Cu1–Cu1 pairs at 4.09 Å and all of the Cu1–Cu2 pairs at 6.29 Å", "energy_meV_per_magnetic_atom": -6.8}, {"order": "spins opposed in none of the Cu1–Cu1 pairs at 3.38 Å, all of the Cu1–Cu2 pairs at 3.44 Å, none of the Cu2–Cu2 pairs at 3.59 Å, all of the Cu1–Cu1 pairs at 4.09 Å and none of the Cu1–Cu2 pairs at 6.29 Å", "energy_meV_per_magnetic_atom": -6.3}, {"order": "spins opposed in all of the Cu1–Cu1 pairs at 3.38 Å, half of the Cu1–Cu2 pairs at 3.44 Å, half of the Cu2–Cu2 pairs at 3.59 Å, half of the Cu1–Cu1 pairs at 4.09 Å and half of the Cu1–Cu2 pairs at 6.29 Å", "energy_meV_per_magnetic_atom": -1.3}, {"order": "parallel spins", "energy_meV_per_magnetic_atom": 0}]}, "structure": {"cell": {"a": 18.582, "b": 3.383, "c": 12.638, "beta": 136.61}, "sites": [["Cu", "4i", 0.1024, 0, 0.3491], ["Cu", "4i", 0.3724, 0, 0.1493], ["Br", "4i", 0.2095, 0, 0.8269], ["Br", "4i", 0.3507, 0, 0.7257], ["Br", "4i", 0.4273, 0, 0.5485], ["F", "4i", 0.0738, 0, 0.8658]], "relaxed_in": "r²SCAN+U+rVV10 (U = 3 eV on Cu)", "starting_structure": "a calculated one from the Alexandria database"}, "ground_state": {"method": "r²SCAN+U+rVV10", "program": "dft", "energy_above_hull_meV_per_atom": 88}, "notes_on_the_results": {"notes": ["By their coarse meshes of k-points, the list's energies can be several meV off.", "Spins are parallel out to 6.06 Å, and opposed in all of the Cu1–Cu2 pairs at 6.24 Å and in none of the Cu1–Cu1 pairs at 6.32 Å. The spins form alternating (1 0 −1) layers, 6.3 Å apart.", "This is the lowest state found from 32 collinear starts. The list's distances and energies, per Cu, are from rougher runs with fewer k-points, on the structure relaxed from parallel spins. With the two compared states relaxed and with the full k-points, this state lies 9.6 meV per Cu below parallel spins. The list leaves out further states, from −5.6 up.", "The electrons with a U may settle in several states, and this is the lowest that a search found in this cell."]}}